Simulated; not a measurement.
{"material": "amorphous SiO₂/largely crystalline HfO₂ with an oxide layer of 75% Lu and 25% W", "family": "dipole layers between amorphous silica and largely crystalline hafnia", "design": {"dopant": "W", "codopant": "Lu", "share": 75}, "added_cations_1e14_per_cm2": {"Lu": 5.44, "W": 1.81}, "method": "Learned potentials made this structure. NEP89 quenched the two films, and PET-MAD relaxed them, and then, with every mass set to 25 u, melted the middle of the stack at 5000 K, held it at 3200 K for 4.5 ps, cooled it to 1400 K in 9 ps and then to 100 K, and relaxed it. r²SCAN at 500 eV (PAW, Γ point, dipole correction) then relaxed it for up to 12 steps, towards 0.12 eV/Å. Atoms tagged 0 stayed where the potentials put them, and those tagged 2 moved as one body. The undoped stacks' and crystalline oxides' values were calculated beforehand in the DFT code, with the same PAW files. A threshold shift is the vacuum step of a blank, which is the same stack with a layer of HfO₂, less this stack's.", "check_against_measurements": "This method missed its check: for six elements, differences between mean shifts were 0.32 V off, where 0.25 was allowed and predicting no change gives 0.44. That supports a large change's direction, and not its size. The other quantities are unchecked. No measured shift was compared for Lu. No measured shift was compared for W.", "limits": "There is no silicon channel, gate metal or fixed charge, and the layer was put at the interface by hand. The potentials have no explicit long-range electrostatics. PET-MAD's energies favour large dipoles more than r²SCAN's do, so it probably exaggerates differences between layers. The slab's free faces can set its gap. The melt's height is fixed by an assumed volume for each oxide, which the added thickness mostly repeats.", "note": "This is one small glass. Its step scatters from glass to glass by 0.6 to 1.2 V, depending on the layer, so only the mean of many is a prediction. A state's shares are as the DFT code divides it among the atoms, and another division would give other shares.", "zero_of_the_shifts": "The blank only adds HfO₂ to HfO₂, which should shift nothing, yet its vacuum step lies 0.26 ± 0.05 V from that of the stack with no layer, for an unknown cause. So the zero of these shifts is unsure by about that much, and those from the blank were mostly more negative than the measured ones. This layer's mean shift is negative from the blank and positive from the stack with no layer, so the calculation doesn't show which way it moves a threshold.", "threshold_shift_of_all_cells_V": {"mean": -0.104, "standard_error": 0.07, "cells": 127, "mean_from_the_stack_with_no_layer": 0.164}, "r2SCAN": {"vacuum_step_hafnia_less_silica_eV": -2.011, "slab_gap_eV": 2.909, "highest_filled_state_shares": {"O": 0.79, "Si": 0.02, "Hf": 0.0, "Lu": 0.18, "W": 0.0}, "lowest_empty_state_shares": {"O": 0.39, "Si": 0.0, "Hf": 0.04, "Lu": 0.01, "W": 0.56}, "threshold_shift_V": 0.316, "largest_force_left_eV_per_angstrom": 0.082, "dopants": {"Lu": {"effective_coordination_number": 5.14, "oxygen_bond_angstrom": 2.209, "share_of_its_oxygens_on_Si": 0.38, "share_of_its_oxygens_on_Hf": 0.54}, "W": {"effective_coordination_number": 4.53, "oxygen_bond_angstrom": 1.85, "share_of_its_oxygens_on_Si": 0.0, "share_of_its_oxygens_on_Hf": 0.67}}, "Si_O_Si_bridges": 44, "oxygens_on_one_Si": 8, "O_O_bonds": 0}, "structure_from_the_learned_potentials": {"cell_angstrom": [10.5, 10.5, 29.0], "elements": "O O O O O Si Si O O O O O O O Si O O Si O O O Si Si Si Si O O Si O O O Si O Si O O O O O O O Si O O O Si O Si O O Si Si O O Si O Si O O Si Si O O O Si O Si O O Si O Si O O O O Hf Hf O Hf Hf O O O O O O O O Hf O O Hf Hf O Hf O Hf Hf O O O Hf O Hf Hf O Hf O Hf O O O O Hf O Hf Hf O Hf O Hf O Hf O O O O O O O O O O O O O O O Hf Hf Hf O O Lu W O O O O O O Lu O O Lu Lu O O O Lu W O O O Lu O", "tags": "00010000110000011110000101110100111110010010011010111110110100111001111021121221221111122221212221111121122211212212122211121112221211222121211211111111111111111111111", "positions_angstrom": [[8.595, 2.858, 5.163], [7.49, 2.323, 7.473], [4.572, 2.184, 7.758], [5.456, 6.271, 11.353], [8.938, 7.068, 8.414], [7.246, 3.088, 6.064], [4.482, 1.883, 6.168], [7.182, 4.684, 6.347], [7.37, 3.4, 11.745], [4.729, 0.133, 9.373], [0.291, 10.341, 7.828], [3.583, 8.041, 5.711], [9.866, 8.601, 6.121], [5.073, 6.066, 6.275], [10.054, 2.414, 5.765], [9.76, 3.982, 12.019], [1.315, 6.5, 16.724], [4.742, 1.73, 9.303], [3.421, 2.322, 10.064], [5.875, 2.416, 5.484], [7.478, 7.368, 6.313], [3.532, 6.531, 6.315], [8.811, 2.454, 8.395], [1.458, 9.771, 14.483], [6.568, 6.095, 6.85], [8.789, 3.651, 9.456], [2.376, 10.053, 10.422], [3.065, 2.902, 11.533], [2.935, 6.519, 7.836], [3.672, 4.97, 9.667], [10.207, 0.818, 5.427], [3.209, 9.513, 6.299], [4.288, 3.899, 11.946], [9.37, 10.161, 11.664], [8.088, 0.715, 11.711], [0.257, 0.558, 11.833], [9.022, 1.147, 9.282], [2.65, 5.409, 5.501], [6.499, 6.269, 8.471], [6.122, 2.039, 10.094], [4.184, 0.282, 5.923], [2.167, 3.931, 6.042], [1.155, 5.574, 9.818], [8.343, 9.506, 7.94], [10.048, 2.59, 7.375], [7.713, 6.747, 9.478], [2.59, 1.558, 12.336], [9.527, 10.202, 8.837], [8.213, 5.754, 10.66], [0.786, 3.398, 5.339], [4.154, 5.365, 11.183], [1.856, 0.156, 11.836], [9.678, 9.418, 10.238], [4.332, 8.256, 10.165], [1.408, 5.538, 11.455], [2.064, 4.099, 7.677], [3.599, 9.506, 9.459], [2.06, 9.533, 12.992], [1.741, 9.798, 5.703], [8.571, 4.194, 10.981], [8.673, 8.107, 7.145], [3.147, 9.31, 7.901], [0.363, 6.393, 12.269], [5.824, 8.725, 12.446], [5.649, 7.902, 11.111], [3.262, 2.797, 5.638], [2.335, 5.307, 8.748], [7.037, 8.013, 10.233], [5.95, 1.367, 12.791], [6.824, 1.885, 11.578], [9.026, 9.073, 12.816], [0.245, 10.005, 6.237], [3.889, 2.811, 23.77], [4.941, 2.997, 20.086], [3.261, 8.177, 17.93], [1.448, 2.81, 23.831], [4.289, 0.927, 19.539], [2.597, 4.56, 23.405], [9.097, 8.06, 21.816], [4.419, 9.116, 16.502], [0.009, 6.309, 22.306], [9.138, 9.815, 23.767], [2.519, 6.07, 20.049], [5.124, 6.661, 20.142], [2.605, 9.413, 15.625], [6.262, 8.535, 17.579], [6.641, 5.214, 17.151], [9.137, 2.814, 23.769], [6.696, 2.812, 23.824], [2.596, 1.06, 23.404], [6.377, 1.062, 22.006], [4.517, 0.3, 17.639], [7.843, 4.562, 23.398], [9.874, 4.431, 19.413], [1.448, 9.808, 23.829], [0.01, 2.812, 22.3], [9.1, 1.068, 21.813], [6.337, 3.473, 18.551], [8.327, 0.963, 19.836], [9.544, 4.776, 17.272], [9.608, 8.212, 17.513], [5.111, 9.655, 20.214], [2.596, 8.059, 23.406], [7.909, 6.939, 19.107], [7.629, 4.219, 15.493], [5.259, 6.312, 22.296], [6.373, 4.562, 22.007], [7.844, 8.061, 23.398], [0.797, 0.739, 14.52], [1.104, 0.854, 19.28], [3.849, 1.062, 21.819], [5.623, 4.447, 14.896], [6.697, 6.312, 23.822], [3.89, 9.814, 23.776], [6.33, 8.115, 19.575], [3.848, 8.066, 21.819], [9.562, 8.123, 19.581], [7.846, 1.062, 23.396], [1.125, 1.061, 22.015], [0.012, 9.81, 22.3], [10.204, 6.232, 20.203], [3.148, 4.277, 19.643], [1.285, 4.344, 18.438], [5.259, 2.812, 22.297], [5.655, 10.021, 15.304], [8.036, 3.6, 19.437], [10.424, 2.572, 20.121], [1.123, 4.562, 22.019], [1.45, 6.309, 23.837], [3.892, 6.312, 23.773], [6.47, 1.372, 19.048], [6.698, 9.813, 23.824], [0.407, 8.6, 15.003], [10.25, 10.101, 20.2], [9.094, 4.568, 21.814], [3.846, 4.566, 21.816], [9.138, 6.311, 23.778], [2.999, 4.738, 15.901], [1.125, 8.056, 22.018], [1.184, 8.48, 17.12], [5.258, 9.813, 22.301], [2.929, 7.966, 19.875], [2.607, 10.182, 19.839], [6.375, 8.063, 22.008], [0.254, 3.152, 13.642], [4.668, 5.214, 16.221], [6.794, 2.701, 16.738], [2.631, 2.242, 19.365], [0.911, 0.074, 17.477], [8.974, 2.923, 14.839], [4.426, 4.489, 18.035], [1.055, 8.168, 19.127], [6.812, 0.528, 16.897], [2.878, 6.163, 11.799], [8.235, 6.137, 15.032], [9.908, 1.154, 16.088], [7.843, 7.132, 16.956], [7.858, 9.52, 19.824], [8.966, 1.094, 18.038], [0.932, 2.987, 16.023], [9.791, 7.203, 13.781], [0.79, 4.743, 16.514], [1.735, 3.88, 11.821], [4.723, 6.951, 15.924], [0.289, 5.109, 14.765], [6.902, 10.143, 13.57], [8.22, 0.114, 15.401]]}, "structure_after_r2SCAN": {"cell_angstrom": [10.5, 10.5, 29.0], "elements": "O O O O O Si Si O O O O O O O Si O O Si O O O Si Si Si Si O O Si O O O Si O Si O O O O O O O Si O O O Si O Si O O Si Si O O Si O Si O O Si Si O O O Si O Si O O Si O Si O O O O Hf Hf O Hf Hf O O O O O O O O Hf O O Hf Hf O Hf O Hf Hf O O O Hf O Hf Hf O Hf O Hf O O O O Hf O Hf Hf O Hf O Hf O Hf O O O O O O O O O O O O O O O Hf Hf Hf O O Lu W O O O O O O Lu O O Lu Lu O O O Lu W O O O Lu O", "tags": "00010000110000011110000101110100111110010010011010111110110100111001111021121221221111122221212221111121122211212212122211121112221211222121211211111111111111111111111", "positions_angstrom": [[8.595, 2.858, 5.163], [7.49, 2.323, 7.473], [4.572, 2.184, 7.758], [5.423, 6.274, 11.341], [8.938, 7.068, 8.414], [7.246, 3.088, 6.064], [4.482, 1.883, 6.168], [7.182, 4.684, 6.347], [7.31, 3.485, 11.728], [4.71, 0.157, 9.427], [0.291, 10.341, 7.828], [3.583, 8.041, 5.711], [9.866, 8.601, 6.121], [5.073, 6.066, 6.275], [10.054, 2.414, 5.765], [9.724, 4.036, 11.94], [1.109, 6.57, 16.543], [4.711, 1.753, 9.298], [3.389, 2.349, 10.047], [5.875, 2.416, 5.484], [7.478, 7.368, 6.313], [3.532, 6.531, 6.315], [8.811, 2.454, 8.395], [1.222, 9.812, 14.314], [6.568, 6.095, 6.85], [8.737, 3.672, 9.43], [2.304, 10.105, 10.337], [3.019, 2.922, 11.51], [2.935, 6.519, 7.836], [3.653, 4.972, 9.68], [10.207, 0.818, 5.427], [3.209, 9.513, 6.299], [4.239, 3.905, 11.958], [9.285, 10.255, 11.597], [8.01, 0.812, 11.649], [0.164, 0.677, 11.705], [9.031, 1.151, 9.281], [2.65, 5.409, 5.501], [6.499, 6.269, 8.471], [6.1, 2.128, 10.032], [4.184, 0.282, 5.923], [2.167, 3.931, 6.042], [1.14, 5.592, 9.786], [8.343, 9.506, 7.94], [10.048, 2.59, 7.375], [7.693, 6.785, 9.464], [2.511, 1.574, 12.287], [9.527, 10.202, 8.837], [8.18, 5.808, 10.659], [0.786, 3.398, 5.339], [4.119, 5.369, 11.195], [1.751, 0.217, 11.724], [9.639, 9.419, 10.235], [4.272, 8.268, 10.157], [1.371, 5.57, 11.42], [2.064, 4.099, 7.677], [3.57, 9.534, 9.45], [1.865, 9.556, 12.851], [1.741, 9.798, 5.703], [8.52, 4.243, 10.936], [8.673, 8.107, 7.145], [3.147, 9.31, 7.901], [0.314, 6.476, 12.154], [5.75, 8.708, 12.42], [5.594, 7.899, 11.075], [3.262, 2.797, 5.638], [2.335, 5.307, 8.748], [6.988, 8.043, 10.208], [5.832, 1.441, 12.687], [6.754, 1.979, 11.522], [8.908, 9.181, 12.743], [0.245, 10.005, 6.237], [3.618, 2.93, 23.542], [4.693, 3.121, 19.859], [3.028, 8.276, 17.725], [1.176, 2.929, 23.602], [4.033, 1.044, 19.3], [2.325, 4.678, 23.176], [8.825, 8.178, 21.588], [4.186, 9.209, 16.284], [-0.263, 6.428, 22.078], [8.866, 9.933, 23.538], [2.27, 6.179, 19.831], [4.876, 6.782, 19.925], [2.364, 9.498, 15.453], [6.024, 8.682, 17.376], [6.428, 5.293, 16.937], [8.865, 2.932, 23.54], [6.424, 2.93, 23.595], [2.324, 1.178, 23.175], [6.105, 1.181, 21.777], [4.266, 0.401, 17.422], [7.571, 4.68, 23.169], [9.628, 4.542, 19.181], [1.176, 9.926, 23.601], [-0.261, 2.93, 22.072], [8.828, 1.186, 21.584], [6.094, 3.58, 18.316], [8.081, 1.104, 19.619], [9.335, 4.829, 17.05], [9.368, 8.272, 17.291], [4.846, 9.772, 19.991], [2.324, 8.177, 23.178], [7.642, 7.057, 18.877], [7.447, 4.276, 15.284], [4.987, 6.43, 22.068], [6.101, 4.681, 21.778], [7.572, 8.179, 23.17], [0.559, 0.778, 14.348], [0.853, 0.964, 19.062], [3.577, 1.181, 21.59], [5.449, 4.558, 14.673], [6.425, 6.431, 23.593], [3.618, 9.933, 23.547], [6.088, 8.242, 19.365], [3.576, 8.184, 21.591], [9.307, 8.236, 19.346], [7.574, 1.181, 23.167], [0.853, 1.179, 21.786], [-0.26, 9.928, 22.071], [9.933, 6.342, 19.973], [2.908, 4.397, 19.399], [1.048, 4.434, 18.253], [4.987, 2.93, 22.069], [5.422, 10.125, 15.104], [7.786, 3.704, 19.203], [10.144, 2.67, 19.9], [0.851, 4.681, 21.79], [1.178, 6.428, 23.608], [3.62, 6.43, 23.544], [6.216, 1.479, 18.836], [6.426, 9.931, 23.596], [0.191, 8.634, 14.83], [9.997, 10.216, 19.979], [8.822, 4.686, 21.585], [3.574, 4.684, 21.588], [8.866, 6.429, 23.549], [2.794, 4.835, 15.646], [0.853, 8.174, 21.789], [0.956, 8.55, 16.925], [4.986, 9.931, 22.072], [2.673, 8.076, 19.656], [2.353, 10.295, 19.614], [6.103, 8.181, 21.779], [0.177, 3.108, 13.516], [4.463, 5.309, 15.982], [6.576, 2.783, 16.516], [2.378, 2.352, 19.148], [0.662, 0.152, 17.278], [8.798, 2.969, 14.662], [4.197, 4.614, 17.8], [0.801, 8.276, 18.928], [6.554, 0.609, 16.719], [2.842, 6.166, 11.808], [8.029, 6.208, 14.843], [9.672, 1.244, 15.916], [7.573, 7.243, 16.727], [7.608, 9.647, 19.605], [8.738, 1.223, 17.839], [0.779, 3.049, 15.84], [9.6, 7.216, 13.59], [0.596, 4.817, 16.308], [1.687, 3.903, 11.783], [4.538, 7.057, 15.731], [0.09, 5.166, 14.578], [6.784, 10.205, 13.453], [8.018, 0.13, 15.283]]}, "run_times": ["melt and quench of 2 cells with the learned potential PET-MAD, 64 runs (167 atoms): 3,317 to 6,830 s each on 4 vCPUs (AMD EPYC).", "r²SCAN relaxation, 128 runs (167 atoms): 148 to 882 s each on 16 vCPUs (AMD EPYC, Intel Xeon).", "HSE06 single point, 4 runs (167 atoms): 535 to 853 s each on 16 vCPUs (AMD EPYC, Intel Xeon)."]}